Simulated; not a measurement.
{"formula": "Sc2Au2Ga", "space_group": "P4/mbm", "property": "electric field gradients and quadrupole couplings", "method": {"name": "r²SCAN", "program": "dft", "known_error": "These runs use's own PAW data, which differ from the ground state's."}, "notes": ["The gradients are for atoms at rest. Vzz is the tensor's principal value of largest size. A coupling is the size of eQVzz/h, for the isotope's tabulated quadrupole moment Q (Stone, IAEA, INDC(NDS)-0833, 2021).", "Spin–orbit coupling is left out, which can move the gradients at and beside Au. In our tests it moved some heavy elements' by next to nothing, and Bi's in Bi₂Se₃ by over half."], "caution": "Some of these results are doubtful; see the notes after them.", "structure": {"cell": {"a": 7.451, "c": 3.493}, "sites": [["Sc", "4g", 0.1675, 0.6675, 0], ["Au", "4h", 0.3668, 0.8668, 0.5], ["Ga", "2b", 0, 0, 0.5]], "relaxed_in": "r²SCAN", "starting_structure": "a calculated one from the Alexandria database"}, "values": {"sites": {"Sc": {"Vzz_1e21_V_per_m2": 3.09, "asymmetry": 0.81, "isotope": "45Sc", "quadrupole_coupling_size_MHz": 16.4, "highest_NQR_line_MHz": 3.27}, "Au": {"Vzz_1e21_V_per_m2": -16.6, "asymmetry": 0.99, "isotope": "197Au", "quadrupole_coupling_size_MHz": 219, "highest_NQR_line_MHz": 126}, "Ga": {"Vzz_1e21_V_per_m2": 4.46, "asymmetry": 0.0, "isotope": "69Ga", "quadrupole_coupling_size_MHz": 18.4, "highest_NQR_line_MHz": 9.22}}}, "ground_state": {"method": "r²SCAN", "program": "dft", "energy_above_hull_meV_per_atom": 86, "magnetic_order": "none"}, "notes_on_the_results": {"notes": ["By Löwdin's projections in the DFT code, Au's d orbitals hold 9.56 electrons, and dxy + dx²−y² − (dxz + dyz)/2 − dz² is +0.02, with z along the axis of Vzz. These counts move charge from anions to cations, so they compare only between sites with like neighbours, and to about 0.03 electron. A positive imbalance makes Vzz more positive, but uneven p orbitals, which aren't counted, often outweigh it.", "The gradient at Au is less sure than the known error says. Those of linear gold(I) were 11 to 38% too small, and those of square-planar gold(III) up to 1.9 mm/s off, most of all where the measured one is near zero.", "At Sc and Ga, a coarser mesh of k-points may change the gradient by up to a quarter, or by 0.04 × 10²¹ V/m² where it is small.", "Where the asymmetry is near 1, Vzz's sign and axis say little."]}, "run_times": {"this_property": ["r²SCAN single point with electric field gradients (10 atoms, 2,106 k-points): 2.3 min on 4 vCPUs (Intel Xeon).", "r²SCAN single point with electric field gradients on a coarser k-mesh as a check (10 atoms, 980 k-points): 72 s on 4 vCPUs (Intel Xeon).", "r²SCAN single point (10 atoms, 448 k-points): 42 s on 4 vCPUs (Intel Xeon).", "Together these used 17 vCPU-minutes."]}}